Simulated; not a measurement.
{"what": "Modifying a surface, as before an etch: added HBr, on bare InP(110)", "coverage": "12 HBr molecules in the cell, which is 8.2 per nm², or 2 for each (1×1) cell of the unreconstructed face", "series": "The coverage changes, through 1, 3, 6, 9 and 12 in the cell.", "method": "Plane-wave PAW DFT in our DFT code, with a smooth cutoff centred on 570 eV, a Γ-centred 3×3 mesh, a dipole correction, and Gaussian smearing of 0.02 eV, extrapolated to zero. Slabs and gases were relaxed in r²SCAN+rVV10. RPBE, rev-vdW-DF2 and HSE06 are single points on the r²SCAN+rVV10 structures and lattice, and of those only rev-vdW-DF2 has dispersion. The cell keeps the untreated lattice, so a modified layer can be strained. Energies have no zero-point, thermal or spin–orbit terms, and none is a barrier. Each slab's energy had a search for lower electronic states, spin-polarised ones included (a lighter one in HSE06). Each gas is the lowest of a few shapes, in each functional's own lowest spin, which needn't be the measured ground state.", "starting_surface": "In₃₀P₃₀, over 147.0 Å². The slab was cut from the bulk crystal, with 5 atomic layers and a bare, relaxed back. The lowest 2 are held.", "search": "Basin hopping with short anneals, on the learned potentials PET-MAD-XS and PET-MAD-S (1.6), which have no spin, tried 21,356 structures, with the added atoms on the surface, in its bonds and beneath it. From the lowest, 400 more were tried on another learned potential. The lowest structures on like materials and with other added elements were also tried here, first on a learned potential. The surface's own atoms could move, but none was added or lost. A structure didn't count if a molecule had come off (but for a hydride that hydrogen bonds hold), if two like added atoms had bonded, if one lay among the held atoms, or if it stood over 6 Å above the starting top. DFT calculated 20 of them and relaxed 9, with PET-MAD-S choosing the optimiser's steps. The lowest in this cell needn't be the real surface's form, nor one that it can reach.", "known_errors": "This kind's check against measurements passed for structures, and missed for energies and levels. In r²SCAN+rVV10, 25 bond lengths of adatoms on metals, Si and Ge were off by a mean 1.3% (0.03 Å), and the commonest site was right in all 30 layers, though for I on Ni(100) the lowest structure was a rebuilt one, and not the measured overlayer. It overbound H, O, Cl and I on metals by a mean 12% of the bond to the free atom (0.41 eV in 14 cases, against a mark of 8%), and by 28% in the four with a halogen. On those 14, rev-vdW-DF2 erred by 12% and RPBE by 5%. They take the lowest calculated coverage, which can be below the measured one. In r²SCAN+rVV10, eight changes of a work function, ionisation energy or electron affinity were off by a mean 38% (0.51 eV, against a mark of 25%), and 11 of 12 measured signs were right. The largest error was 87% (2.6 eV), for O on diamond, where the search found a rebuilt layer that the real surface needn't have. No binding energy was checked on a semiconductor. Against nine measured enthalpies of reactions among main-group gases, the bare electronic energies were off by a mean 2% (0.16 eV) in r²SCAN+rVV10, 8% in RPBE, 5% in rev-vdW-DF2 and 2% in HSE06. Against four of tungsten's fluorides, which also lack spin–orbit coupling, r²SCAN+rVV10 overbound by a mean 7% (0.9 eV). Removal energies haven't been checked against measurements, and aren't etch rates. They can jump by several eV between coverages, with how well the hole heals. Of about 1,600 whose remaining atoms another calculation also reached, a fifth were over 10% lower with the rest in its lowest known form. RPBE's removal energies can be far below the others'. In one test each on Si, TiN and HfO₂, relaxing the slabs in RPBE at its own volume raised them by 1, 5 and 19% (up to 0.65 eV), which closed under a fifth of that difference. A second search, twice as hard and from another seed, ended over 0.05 eV a cell above or below the first in 3 of 78 plain overlayers, and in 33 of 76 rebuilt layers. Those 33 differed by a median 3% of the mean reaction energy (0.04 eV), and four by over 10%. On the same structures and one k-point, VASP differed from our DFT code by a mean 0.7% in both 173 reaction energies (0.01 eV) and 100 removal energies (0.03 eV). Lower structures can still have been missed. A rebuilt layer's shift of levels depends on the structure that its search ended in, which all the methods share. In 76 such layers a second search moved it by a mean 22% (0.24 eV) in r²SCAN+rVV10, and by up to 2 eV, with a change of sign. It moved 78 plain overlayers' shifts by a mean 4%, and seven of those by 0.05 to 0.5 eV.", "lowest_structure_in_r²SCAN+rVV10": "Back bonds broken in the cell: 11. Added atoms that lie beneath a neighbour: 3. Atoms other than H, N, O, S and halogens that lie over 1.2 Å from the starting places that they best match: 3 In (up to 4.9 Å; 3 lifted by over 1.5 Å, and at most 4.4) and 3 P (up to 6.8 Å; 3 lifted by over 1.5 Å, and at most 3.8). Still whole: 0 of the 12 HBr. New bonds among the surface's own atoms: 4 In–P.", "reaction_energies_eV (negative is downhill)": [{"reaction": "HBr(g) → HBr(surface, split or whole)", "mean_from_the_starting_surface": {"r²SCAN+rVV10": -1.39, "RPBE": -0.85, "rev-vdW-DF2": -1.23, "HSE06": -1.12}, "methods_on_its_sign": "they agree", "mean_from_9_to_12_in_the_cell": {"r²SCAN+rVV10": -1.01, "RPBE": -0.63, "rev-vdW-DF2": -0.92, "HSE06": -0.76}}], "taking_off_an_atom": {"about": "The energy to take one atom of the surface into the gas, alone or with ligands from within 5 Å. PET-MAD-S ranked up to 12 unlike atoms that have enough within that reach, mostly with only their own and the nearest others, and DFT relaxed what the easiest of those left behind. That had no further search, so each value is an upper bound on its reaction's energy in this cell. A lone atom was taken from a modified site. Bonds and moves are net changes, since a like atom can drop into the hole. Only these products were tried.", "from_this_surface": [{"leaves_as": "InBr₃(g)", "its_unpaired_electrons_in_r²SCAN+rVV10": 0, "energy_eV": {"r²SCAN+rVV10": 3.08, "RPBE": 1.34, "rev-vdW-DF2": 2.59, "HSE06": 2.28}, "methods_on_the_sign": "they agree", "bonds_cut": {"In–P": 3, "In–Br": 2}, "net_bonds_gained_by_the_rest": {"In–P": 1, "In–Br": 1}, "its_ligands": "It had 1 of its 3 ligands, and took 2 from other atoms.", "atoms_tried": 5, "largest_move_of_the_rest_Å": 4.11}, {"leaves_as": "PBr₃(g)", "its_unpaired_electrons_in_r²SCAN+rVV10": 0, "energy_eV": {"r²SCAN+rVV10": 5.44, "RPBE": 3.34, "rev-vdW-DF2": 4.58, "HSE06": 4.59}, "methods_on_the_sign": "they agree", "bonds_cut": {"In–P": 1, "P–H": 2, "In–Br": 3}, "net_bonds_gained_by_the_rest": {"In–H": 2, "In–Br": 1}, "its_ligands": "It had none of its 3 ligands, and took 3 from other atoms.", "atoms_tried": 3, "largest_move_of_the_rest_Å": 3.37}], "from_the_starting_surface": [{"leaves_as": "In(g)", "its_unpaired_electrons_in_r²SCAN+rVV10": 1, "energy_eV": {"r²SCAN+rVV10": 5.54, "RPBE": 4.17, "rev-vdW-DF2": 4.62, "HSE06": 5.3}, "methods_on_the_sign": "they agree", "bonds_cut": {"In–P": 3}, "net_bonds_gained_by_the_rest": {"P–P": 2, "In–P": -2}, "atoms_tried": 2, "largest_move_of_the_rest_Å": 1.55, "with_the_rest_in_its_lowest_known_form": {"about": "Another calculation reached a lower structure of the remaining atoms, by taking InO off the surface with added O (1 in the cell). Getting there from this one may take several hops, which weren't calculated.", "energy_eV": {"r²SCAN+rVV10": 5.02, "RPBE": 3.9, "rev-vdW-DF2": 4.41, "HSE06": 4.75}}}], "gave_no_value": ["InBr₂"]}, "the_modified_layer": {"about": "All in r²SCAN+rVV10, as means over each group. For the surface's own atoms, two numbers are the values before and after the modification. Bonds are judged by distance. A back bond joins two of the starting surface's atoms, other than H and terminal groups, and counts as broken once it's 25% longer or another atom has gone into it. ICOHP (more negative for a stronger covalent bond, and not a bond energy) and the bond order ICOBI come from our DFT code's own, still provisional projection, and compare only between bonds of the same elements. Bader's charges are left out where their basins are in doubt. Löwdin's depend on the projection, and show only trends.", "added_atoms": [{"atoms": "9 Br, bonded to 1 In", "height_over_those_Å": 1.68, "Bader_charge_e": -0.56, "Löwdin_charge_e": -0.3, "Br–In": {"length_Å": 2.522, "range_Å": [2.51, 2.56], "ICOHP_eV": -5.03, "ICOBI": 0.82}}, {"atoms": "2 Br, bonded to 2 In, with at least one of those over 0.6 Å above it", "height_over_those_Å": -1.1, "Bader_charge_e": -0.53, "Löwdin_charge_e": -0.17, "Br–In": {"length_Å": 2.734, "range_Å": [2.58, 2.97], "ICOHP_eV": -3.2, "ICOBI": 0.51}}, {"atoms": "1 Br, bonded to 2 In", "height_over_those_Å": 1.21, "Bader_charge_e": -0.55, "Löwdin_charge_e": -0.21, "Br–In": {"length_Å": 2.754, "range_Å": [2.62, 2.89], "ICOHP_eV": -3.15, "ICOBI": 0.51}}, {"atoms": "11 H, bonded to 1 P", "height_over_those_Å": 0.61, "Bader_charge_e": -0.47, "Löwdin_charge_e": 0.08, "H–P": {"length_Å": 1.409, "ICOHP_eV": -6.57, "ICOBI": 0.95}}, {"atoms": "1 H, bonded to 1 P, with at least one of those over 0.6 Å above it", "height_over_those_Å": -1.29, "Bader_charge_e": -0.47, "Löwdin_charge_e": 0.07, "H–P": {"length_Å": 1.42, "ICOHP_eV": -6.34, "ICOBI": 0.96}}], "lowest_and_highest_added_atom_over_the_starting_top_Å": [-1.31, 5.12], "mean_distance_to_the_nearest_like_added_atom_Å": {"Br": 3.87, "H": 2.71}, "the_surface's_atoms": [{"atoms": "6 In, bonded to 1 Br of the added atoms", "rise_Å": 0.19, "Bader_charge_e": [0.9, 1.1], "change_of_Löwdin_charge_e": 0.05, "back_bonds_an_atom": {"before": 3.5, "kept": 3.0, "broken": 0.5}, "kept_back_bonds": {"to": "P", "length_Å": [2.538, 2.546], "ICOHP_eV": [-4.62, -4.4], "ICOBI": [0.831, 0.757]}}, {"atoms": "3 lifted In, bonded to 3 Br of the added atoms", "rise_Å": 3.21, "Bader_charge_e": [0.87, 1.28], "change_of_Löwdin_charge_e": 0.11, "back_bonds_an_atom": {"before": 3.0, "kept": 0.3, "broken": 2.7, "new": {"P": 1.3}}, "kept_back_bonds": {"to": "P", "length_Å": [2.509, 2.479], "ICOHP_eV": [-5.06, -5.05], "ICOBI": [0.966, 1.001]}}, {"atoms": "4 P, bonded to 1 H of the added atoms", "rise_Å": -0.15, "Bader_charge_e": [-0.92, -0.14], "change_of_Löwdin_charge_e": 0.2, "back_bonds_an_atom": {"before": 3.8, "kept": 3.0, "broken": 0.8}, "kept_back_bonds": {"to": "In", "length_Å": [2.548, 2.541], "ICOHP_eV": [-4.49, -4.5], "ICOBI": [0.798, 0.776]}}, {"atoms": "1 lifted P, bonded to 2 H of the added atoms", "rise_Å": 3.7, "Bader_charge_e": [-0.82, 0.84], "change_of_Löwdin_charge_e": 0.3, "back_bonds_an_atom": {"before": 3.0, "kept": 1.0, "broken": 2.0}, "kept_back_bonds": {"to": "In", "length_Å": [2.509, 2.479], "ICOHP_eV": [-5.06, -5.05], "ICOBI": [0.966, 1.001]}}, {"atoms": "2 lifted P, bonded to 3 H of the added atoms", "rise_Å": 3.7, "Bader_charge_e": [-0.82, 1.64], "change_of_Löwdin_charge_e": 0.66, "back_bonds_an_atom": {"before": 3.0, "kept": 0.0, "broken": 3.0, "new": {"In": 1.0}}}], "broken_back_bonds_in_the_cell": 11}, "levels_eV": {"about": "The edges are the highest filled and lowest empty levels on the mesh, from the vacuum over the top face. The whole slab's are often states of its untreated back, so the upper half's take only levels with a third or more of their weight above about the starting slab's middle, and can jump by 1 eV or more as a level crosses that share. They are a thin slab's, which may be surface states, and aren't the bulk's ionisation energy or electron affinity.", "edges": {"r²SCAN+rVV10": {"before": {"whole_slab": [-5.41, -4.01], "upper_half": [-5.41, -4.01]}, "after": {"whole_slab": [-5.75, -4.18], "upper_half": [-6.05, -4.18]}}, "HSE06": {"before": {"whole_slab": [-5.6, -3.83], "upper_half": [-5.6, -3.83]}, "after": {"whole_slab": [-6.0, -4.05], "upper_half": [-6.32, -4.05]}}}, "rise_of_the_vacuum_level_over_the_held_atoms'_potential": {"r²SCAN+rVV10": 0.28, "RPBE": 0.33, "rev-vdW-DF2": 0.32, "HSE06": 0.35}}, "other_structures": {"others_that_r²SCAN+rVV10_relaxed_to_within_0.01_to_0.2_eV_a_cell": 1}, "structure": {"about": "Relaxed in r²SCAN+rVV10, in Cartesian Å, and without its 36 deepest atoms.", "cell": [[12.486, 0.0, 0.0], [0.0, 11.772, 0.0], [0.0, 0.0, 28.0]], "added": ["H 10.48 1.82 15.90", "Br 7.02 3.20 15.82", "H 4.30 1.92 15.46", "H 3.59 11.71 14.95", "Br 0.89 2.19 14.85", "Br 10.35 5.02 14.83", "H 8.81 0.91 14.79", "H 10.87 0.15 14.46", "H 5.43 0.71 14.08", "H 5.51 6.89 13.94", "H 7.25 7.70 13.19", "Br 8.30 10.54 12.79", "Br 0.01 10.36 12.73", "Br 4.04 4.45 12.64", "Br 4.21 10.02 12.45", "Br 8.14 4.11 12.09", "Br 0.16 4.42 12.07", "H 6.09 2.15 11.59", "Br 10.37 7.17 10.42", "Br 2.08 7.14 10.37", "Br 6.25 7.12 10.36", "H 4.18 5.18 9.57", "H 8.33 5.20 9.48", "H 12.46 5.22 9.47"], "others": ["P 10.13 1.34 14.63", "In 7.76 5.23 14.53", "P 6.70 7.46 14.48", "P 4.10 1.09 14.34", "In 2.37 2.56 12.79", "In 10.54 3.07 12.70", "P 10.45 1.51 10.64", "In 12.47 11.71 10.62", "In 8.38 0.02 10.61", "P 2.10 1.36 10.59", "In 4.12 11.60 10.50", "P 6.19 1.33 10.45", "In 2.09 2.90 8.55", "P 8.33 10.29 8.55", "P 12.48 10.27 8.52", "In 10.42 2.89 8.50", "In 10.40 8.80 8.49", "In 6.26 8.79 8.47", "In 6.23 2.92 8.47", "In 2.05 8.77 8.46", "P 4.15 4.36 8.42", "P 4.15 10.21 8.41", "P 8.33 4.33 8.37", "P 0.01 4.35 8.36"]}, "beyond_DFT": {"method": "The RPA is exact exchange and the random-phase approximation's correlation on PBEsol's orbitals, in our DFT code, as single points without spin on the r²SCAN+rVV10 structures, and rSE adds renormalised single excitations. The slabs have one shifted k-point, or 2×2 where that needed a large correction, and 10 Å or more of vacuum, and the response a cutoff of 200 eV, with our DFT code's own corrections for the mesh and that cutoff. A 2×2 mesh moved three such energies by at most 2%, and six with large corrections by 1 to 22% (about 0.02 eV at most). 400 eV moved three on Si(100) by about 1%. These values haven't been checked against measurements.", "k_mesh": "1×1", "reaction": "HBr(g) → HBr(surface, split or whole)", "mean_from_the_starting_surface_eV": {"RPA": -1.21, "RPA+rSE": -1.36}}, "run_times": ["r²SCAN+rVV10 relaxation of the starting surface in our DFT code, with other functionals' single points (60 atoms): 1,436 s on 16 vCPUs (AMD EPYC 9755).", "r²SCAN+rVV10 relaxations of a gas in our DFT code, with other functionals' single points, 4 runs (1 to 4 atoms): 99 to 690 s each on 8 vCPUs (AMD EPYC).", "relaxations with the treatment undone, on the learned potential PET-MAD-S (1.6): 33 s on 16 vCPUs (AMD EPYC).", "r²SCAN+rVV10 relaxations of the surfaces that products leave behind, in our DFT code, with other functionals' single points, 2 runs (59 to 81 atoms): 3,367 to 6,374 s each on 16 vCPUs (AMD EPYC).", "HSE06 single points in our DFT code, from r²SCAN+rVV10's states (59 atoms): 3,872 s on 32 vCPUs (AMD EPYC 9755).", "basin hopping on the learned potentials PET-MAD-XS and PET-MAD-S (1.6), 2 runs (84 atoms): 1,972 to 2,342 s each on 16 vCPUs (AMD EPYC, Intel Xeon).", "random changes to structures, with no calculation, 2 runs: 4 to 7 s each on 4 vCPUs (AMD EPYC).", "relaxations with a learned potential, and not DFT, 6 runs (84 atoms): 1 to 49 s each on one shared H100.", "r²SCAN+rVV10 relaxations of a coverage's candidates in our DFT code, with other functionals' single points (84 atoms): 3,933 s on 16 vCPUs (AMD EPYC).", "r²SCAN+rVV10 relaxations of the surfaces that products leave behind, in our DFT code, with other functionals' single points (80 atoms): 1,714 s on 32 vCPUs (Intel Xeon).", "HSE06 single points in our DFT code, from r²SCAN+rVV10's states (84 atoms): 139 s on one H100.", "the RPA on PBEsol's orbitals, in our DFT code, 2 runs (60 to 84 atoms): 69 to 75 s each on one H100.", "the RPA on PBEsol's orbitals, in our DFT code (2 atoms): 13 s on one H200."]}